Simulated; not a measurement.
{"property": "migration barrier of a dopant or an impurity", "host": "In2O3", "host_structure": "bixbyite", "guest": "Ca", "defect": "interstitial Ca", "charge": 2, "unpaired_electrons": 0, "choice_of_charge": "Only this charge was tried. It needn't be the stable one at a given Fermi level.", "definition": "The highest point of the lowest path that was found on which the guest can travel without end in at least one direction, counted from the defect's lowest form (a form is a relaxed local minimum), at a fixed charge and spin. As for diffusion in equilibrium, the path needn't pass through that form, though a guest that starts there has to get out of it first. The guest may take a host atom's site while that atom stays beside it (within 3.3 Å for the lowest form, unless the path has a lower one, and about 4.7 Å on the way, or 0.3 Å more in the larger cell). It leaves out the energy to form the defect, and any trapping at others.", "method": "Plane-wave PAW DFT in our DFT code, on the host's r²SCAN lattice, with the supercell fixed and all atoms free. Forms were relaxed from many starts and joined by climbing-image elastic bands, in r²SCAN at 420 eV, in 80 sites with one mean-value k-point. The search then went on from its low forms and hops in 320 sites with one mean-value k-point. In all it took 122 relaxations and 69 bands in r²SCAN. r²SCAN's barrier is from single points on the deciding structures, at 520 eV with 2×2×2 k-points. HSE06's adds to each of those the change from r²SCAN to HSE06 in the 80-site cell, where both relaxed the forms and the bands. HSE06 had no search of its own. The barrier has no spin polarisation. Single points at 420 eV, with the searches' k-points, then tested the lowest form and the highest saddle against r²SCAN's triplet and, if that lay under 2.5 eV above, against a start with opposite spins. Warnings about magnetism can come from those. A charged cell has a uniform background, and no correction, which would nearly cancel in a barrier. There is no zero-point, thermal, spin–orbit or added dispersion term.", "known_errors": "Against measured barriers of interstitials, r²SCAN missed 13 in covalent semiconductors, mostly silicon, by 0.11 eV on average (at worst 0.75 too low); 5 of H, Li and He in TiO₂, SnO₂ and In₂O₃ by 0.42 eV on average (at worst 1.15 too low); and 10 loosely measured ones, most in nitrides, by 0.43 eV on average (at worst 1.15 too low). HSE06 did about as well. None was of a halogen or in HfO₂, ZrO₂ or Al₂O₃, and a measured barrier can include trapping or be along a harder direction. The search can miss a lower form or path. A second one, with other random starts and twice the effort, moved 3 of 97 barriers by over 0.1 eV. VASP, on the same structures, came within 0.02 eV of 18 r²SCAN barriers of closed-shell defects in hosts with a gap, on average, and 0.11 at worst.", "migration_barrier_eV": {"r2SCAN": 1.43, "HSE06": 1.34}, "r2SCAN_barrier_is_for_travel": "in all three dimensions", "directions": {"about": "These are r²SCAN's as relaxed, and those by extent count from form A. Directions and planes are in the conventional cell, and stand for their equivalents, which together may span more dimensions than one path does. All but the lowest had a lighter search, and so are upper bounds.", "r2SCAN_barriers_by_extent_of_travel_eV": {"in all three dimensions": 1.43}}, "path": {"about": "Structures and energies here are r²SCAN's as relaxed, before the final single points, and energies count from form A. A letter stands for all of a form's copies by symmetry, and a hop may be taken either way. Up to five of the lowest forms are listed, with those on the path. Other atoms than those named may lie well off their sites.", "forms": {"A": {"r2SCAN_energy_eV": 0.0, "is": "Ca between the sites. Nearest to the guest are 6 O at 2.24 to 2.31 Å and 4 In at 2.73 to 2.78 Å."}, "B": {"r2SCAN_energy_eV": 0.02, "is": "Ca between the sites, with a displaced In atom 3.1 Å from it. Nearest to the guest are 3 O at 2.18 Å."}, "C": {"r2SCAN_energy_eV": 0.3, "is": "Ca 0.4 Å from a site of In, with a displaced In atom 2.8 Å from it. Nearest to the guest are 6 O at 2.15 to 2.48 Å."}, "D": {"r2SCAN_energy_eV": 0.48, "is": "Ca between the sites. Nearest to the guest are 6 O at 2.24 to 2.25 Å."}, "E": {"r2SCAN_energy_eV": 1.23, "is": "Ca 0.3 Å from a site of In, with a displaced In atom 2.9 Å from it. Nearest to the guest are 6 O at 2.18 to 2.52 Å."}, "F": {"r2SCAN_energy_eV": 1.36, "is": "Ca between the sites. Nearest to the guest are 4 O at 2.06 to 2.19 Å and 2 O at 2.49 Å."}}, "hops": [{"hop": 1, "between": ["A", "F"], "largest_moves": "Ca by 2.1 Å", "r2SCAN_energies_along_it_eV": [0.0, 0.07, 0.19, 0.36, 0.84, 1.32, 1.43, 1.39, 1.36], "is_the_highest": true}], "a_sequence_of_hops_that_repeats": [1, 1], "at_the_highest_saddle": "Nearest to the guest are 3 O at 2.06 to 2.16 Å and 2 O at 2.37 to 2.47 Å."}, "r2SCAN_as_relaxed_by_sites_in_the_supercell_eV": {"80": 1.44, "320": 1.43, "80, for the larger cell's form and saddle": 1.44}, "structures": {"about": "The cells are the host's r²SCAN ones. The atoms are those within 4.5 Å of the guest, in Å from it, as r²SCAN relaxed them. The saddle needn't lie beside the lowest form.", "space_group": "Ia-3 (206)", "conventional_cell_ang": [[10.157, 0.0, 0.0], [0.0, 10.157, 0.0], [0.0, 0.0, 10.157]], "supercell_ang": [[-10.157, 10.157, 10.157], [10.157, -10.157, 10.157], [10.157, 10.157, -10.157]], "lowest_form": ["Ca 0.00 0.00 0.00", "O -2.24 0.04 -0.09", "O 0.09 -2.24 -0.04", "O 0.04 0.09 2.24", "O 0.08 2.28 0.34", "O -0.34 0.08 -2.28", "O 2.28 -0.34 -0.08", "In -1.51 1.74 -1.45", "In 1.74 1.45 1.51", "In 1.46 -1.51 -1.74", "In -1.61 -1.61 1.61", "O 2.84 2.44 -0.07", "O 2.44 0.07 -2.84", "O 0.07 2.84 -2.44", "O -2.70 -2.79 0.32", "O -2.79 -0.32 2.70", "O -0.31 -2.70 2.79", "In -1.28 -3.50 -1.25", "In -3.50 1.25 1.28", "In 1.25 -1.28 3.50", "O 0.11 -2.74 -2.83", "O -2.74 2.83 -0.11", "O 2.83 0.11 2.74", "In 1.25 3.78 -0.90", "In 0.90 1.25 -3.78", "In 3.78 0.90 -1.25", "In -3.85 -1.30 -0.91", "In -1.30 0.91 3.86", "In 0.91 -3.86 1.30", "In -1.29 3.77 1.29", "In -1.28 -1.29 -3.78", "In 3.78 -1.29 1.29", "O -2.25 2.41 2.67", "O -2.67 -2.25 -2.41", "O 2.41 -2.67 2.25"], "highest_saddle": ["Ca 0.00 0.00 0.00", "O -1.45 1.33 0.62", "O 0.66 1.23 -1.56", "O 1.40 -1.44 0.80", "O -1.49 -1.18 -1.42", "O -1.45 -1.56 1.25", "In -0.11 -2.70 -0.41", "O 1.19 -1.62 -1.90", "In 2.68 -0.48 -0.72", "In -0.45 -0.53 2.77", "In -2.92 -0.24 -0.01", "In -0.31 2.90 -0.43", "In -0.18 -0.26 -3.02", "O 1.00 1.03 3.08", "O 3.43 0.68 0.83", "O 1.07 3.38 1.19", "In -2.49 2.37 2.14", "In 2.60 2.25 2.16", "O -1.80 0.78 3.57", "O 3.51 1.09 -1.95", "In 1.98 2.30 -2.91", "In 2.05 -2.91 2.23", "O 0.85 -1.75 3.74", "O 0.78 -4.12 0.78", "O -3.91 0.70 -1.59", "O -1.62 3.49 -2.01", "O -1.57 1.16 -3.89", "O -4.05 1.17 1.23", "O 1.19 3.94 -1.60", "O -1.69 4.01 0.83", "O -1.21 -4.03 -1.52"]}, "warnings_in_any_run_including_those_set_aside": {"cutoff_below_recommended": "The cutoff of 420 eV is below the recommended 500 eV.", "neb_end_point": "The first end point is at least 1.267 eV higher than another geometry on the same side of the energy maximum, so the barrier from this end point is underestimated.", "lost_moment": "An atom or the cell lost its initial magnetic moment."}, "run_times": ["a first look at one charge, with several r²SCAN relaxations side by side, in our DFT code (81 atoms): 124 s on 16 vCPUs (AMD EPYC).", "a stretch of the search, which is many r²SCAN relaxations and elastic bands, in our DFT code (81 atoms): 6,092 s on 16 vCPUs (AMD EPYC).", "r²SCAN single point, in our DFT code, 2 runs (81 atoms): 17 to 18 s each on 16 vCPUs (AMD EPYC).", "a stretch of the search, which is many r²SCAN relaxations and elastic bands, in our DFT code, 2 runs (321 atoms): 1,177 to 6,094 s each on 32 vCPUs (AMD EPYC).", "r²SCAN single point, at the higher cutoff and on the finer mesh, in our DFT code, 4 runs (321 atoms): 579 to 665 s each on 16 vCPUs (AMD EPYC).", "relaxations in r²SCAN and then in HSE06, in our DFT code, 2 runs (81 atoms): 82 to 113 s each on 16 vCPUs (AMD EPYC).", "elastic bands in r²SCAN and then in HSE06, with their ends' relaxations, in our DFT code, 2 runs (81 atoms): 390 to 425 s each on 16 vCPUs (AMD EPYC).", "HSE06 single point, in our DFT code (81 atoms): 59 s on 16 vCPUs (AMD EPYC).", "r²SCAN single points that test a closed shell against spin-polarised states, in our DFT code (321 atoms): 580 s on 32 vCPUs (AMD EPYC).", "r²SCAN single points that test a closed shell against spin-polarised states, in our DFT code, 2 runs (81 atoms): 33 s each on 16 vCPUs (AMD EPYC)."]}